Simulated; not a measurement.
{"formula": "TiNbAs", "space_group": "Pmmn", "property": "relaxed structure and formation energy", "method": {"name": "r²SCAN", "program": "dft", "known_error": "On compounds other than oxides and halides in our tests, it missed measured formation enthalpies by 0.06 eV per atom and volumes by 1.6% on average. Its competing phases and elements may have used any of our builds. Put on one zero, their energies agreed within 0.13 meV per atom in nine of ten, but about one magnetic run in fifty ended in another state."}, "notes": ["A learned potential took the relaxation's first steps, and DFT finished it. No distortion of lower symmetry was looked for, except any that an order of spins or orbitals brings, so the crystal may be unstable against one.", "The hull is built from a list of measured and predicted phases of these elements, in the same method. Most of those were relaxed by a learned potential and then loosely by DFT, which in a few left the potential's cell as it was.", "In our tests the cohesive energies of 22 transition metals missed by 0.4 eV per atom on average, and a compound carries its elements' errors in proportion.", "The states at the Fermi level are averaged over about 0.1 eV.", "The formation energy is relative to ω-Ti (lower in r²SCAN than its usual form), bcc Nb and black As (not its usual form)."], "structure": {"origin_choice": 2, "cell": {"a": 3.536, "b": 4.013, "c": 7.083}, "sites": [["Ti", "2a", 0.25, 0.25, 0.1446], ["Nb", "2b", 0.25, 0.75, 0.5094], ["As", "2a", 0.25, 0.25, 0.7843]], "relaxed_in": "r²SCAN", "before_relaxation": {"source": "a calculated one from the Alexandria database", "space_group": "Pmmn", "origin_choice": 2, "cell": {"a": 3.516, "b": 4.082, "c": 7.104}, "sites": [["Ti", "2a", 0.25, 0.25, 0.1454], ["Nb", "2b", 0.25, 0.75, 0.5104], ["As", "2a", 0.25, 0.25, 0.7841]]}}, "values": {"formation_energy_eV_per_atom": -0.748, "energy_above_hull_meV_per_atom": 63, "cohesive_energy_eV_per_atom": 5.41, "band_gap_eV": 0.0, "states_at_fermi_level_per_eV_per_atom": 0.58, "unenhanced_sommerfeld_coefficient_mJ_per_K2_per_mol_of_atoms": 1.36, "density_g_per_cm3": 7.13, "volume_Å3_per_atom": 16.75, "magnetic_order": "none", "dimensions_of_bonding": 3, "is_polar": false, "nearest_neighbours_Å": {"Ti–As": 2.55, "Nb–Nb": 2.68}, "neighbours": {"Ti": "5 As (1 at 2.55 and 4 at 2.72 Å), 4 Nb (2 at 3.02 and 2 at 3.27 Å) and 4 Ti at 3.37 Å", "Nb": "4 Nb at 2.68 Å, 4 As (2 at 2.73 and 2 at 2.80 Å) and 4 Ti (2 at 3.02 and 2 at 3.27 Å)", "As": "5 Ti (1 at 2.55 and 4 at 2.72 Å) and 4 Nb (2 at 2.73 and 2 at 2.80 Å)"}, "lowest_mixture_of_other_formulas": [{"formula": "Ti12As7", "space_group": "P-6", "share_of_atoms": 0.528, "formation_energy_eV_per_atom": -0.997, "structure_is_from": "our own calculations"}, {"formula": "Nb2As", "space_group": "Pnnm", "share_of_atoms": 0.25, "formation_energy_eV_per_atom": -0.64, "structure_is_by_analogy": true}, {"formula": "Nb3As", "space_group": "P4_2/n", "share_of_atoms": 0.222, "formation_energy_eV_per_atom": -0.508, "structure_is_from": "the Materials Project"}], "energy_above_that_mixture_meV_per_atom": 51}, "notes_on_the_results": {"notes": ["Through its 5 As, Ti shares edges with 8 Ti and 4 Nb, and corners with 4 Ti (Ti–As–Ti 159°) and 12 Nb. Through its 4 As, Nb shares edges with 4 Ti and 4 Nb, and corners with 12 Ti and 4 Nb (Nb–As–Nb 81 to 92°).", "The crystal lies 63 meV per atom above another structure of this formula, one from OQMD in space group Pnma. That structure has a formation energy of −0.811 eV per atom and 16.7 Å³ per atom, and is listed with 12 atoms in its primitive cell. On its own mesh of k-points, that structure's gap is zero in r²SCAN.", "No lower state came from starting with parallel or opposed spins."]}, "run_times": {"relaxation_and_ground_state": ["The learned potential PET-MAD, first guess at the structure, which DFT may not use (6 atoms): 12 s on 4 vCPUs (Intel Xeon).", "r²SCAN single point, 10 runs: from 5 s (6 atoms, 300 k-points, light settings) to 36 s (12 atoms, 160 k-points, spin-polarised, light settings) on 4 vCPUs (Intel Xeon), summing to 2.4 min.", "r²SCAN single point, 3 runs (12 atoms, spin-polarised, light settings): from 8 s (150 k-points) to 17 s (160 k-points) on 16 vCPUs (Intel Xeon), summing to 33 s.", "r²SCAN relaxation (6 atoms, 392 k-points, 7 steps): 21 s on 4 vCPUs (Intel Xeon).", "r²SCAN relaxation (6 atoms, 900 k-points, 5 steps): 11 s on 16 vCPUs (Intel Xeon).", "r²SCAN single point with band energies (6 atoms, 432 k-points, bands at 360 k-points): 7 s on 16 vCPUs (Intel Xeon).", "Together these used 25 vCPU-minutes."]}}